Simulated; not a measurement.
{"formula": "InGaO3", "space_group": "P6_3/mmc", "property": "an insulator's quasiparticle gap, as photoemission measures it", "method": {"name": "G₀W₀, starting from the crystal as relaxed in r²SCAN", "program": "dft", "settings": {"start": "PBE"}, "as_run": ["G₀W₀ from PBE, by the DFT code, on the structure that r²SCAN relaxed in the DFT code, with the screening's full dependence on frequency and without spin–orbit coupling or phonons."], "by_quantity": ["band gap, least direct gap: G₀W₀ from PBE"], "in_general": "One step of many-body perturbation theory corrects a starting functional's band edges for screened exchange and correlation. Excitons, phonons and spin–orbit coupling, which usually lower absorption edges, are left out. Started from r²SCAN it averaged 0.1 eV above 24 simple solids' measured gaps, and started from HSE06 0.3, scattering by 0.2. From r²SCAN, shallow filled d levels left gaps too narrow, by 1.4 eV in CuCl and 0.5 in ZnO, probably partly because our basis is incomplete. The DFT code calculates the quasiparticle levels. Our own scripts extrapolate them in plane waves and k-points, interpolate the corrections onto the crystal's denser bands, and for heavy atoms may estimate spin–orbit coupling from its effect in r²SCAN.", "caveats": ["One step of GW depends on its start. From PBE it usually leaves gaps too narrow, most with shallow filled d levels, or where it more than doubles PBE's gap."]}, "notes": ["G₀W₀ from PBE, by the DFT code, on the structure that r²SCAN relaxed in the DFT code, with the screening's full dependence on frequency and without spin–orbit coupling or phonons."], "caution": "Some of these results are doubtful; see the notes after them.", "structure": {"cell": {"a": 3.321, "c": 12.045}, "sites": [["In", "2a", 0, 0, 0], ["Ga", "2c", "1/3", "2/3", 0.25], ["O", "2b", 0, 0, 0.25], ["O", "4f", "1/3", "2/3", 0.0875]], "relaxed_in": "r²SCAN", "starting_structure": "a measured one from the Crystallography Open Database"}, "values": {"band_gap_by_G₀W₀_from_PBE_in_eV": 3.28, "least_direct_gap_by_G₀W₀_from_PBE_in_eV": 3.57, "excess_of_the_least_direct_gap_over_the_band_gap_by_G₀W₀_from_PBE_in_eV": 0.3}, "notes_on_the_results": {"notes": ["Band gap by G₀W₀: 3.28 eV, indirect, from a point near k = (0.22, 0.02, 0) to Γ. The least direct gap is 3.57 eV, at Γ. Here k is in the reciprocal axes of the conventional cell.", "In PBE, G₀W₀'s two edge states lie 1.64 eV apart. With bare exact exchange in place of PBE's exchange and correlation they would lie 11.1 eV apart, so screening takes back 7.8 eV. The quasiparticles' weights Z are 0.75 at the top and 0.83 at the bottom.", "Convergence: 128 k-points, with the screening and the empty bands cut off at 100 eV, give an unconverged 2.89 eV. Extrapolating the mesh, from 72 and 128 points, changes that by +0.01 eV. Extrapolating the basis, by runs with harder PAW files and cutoffs of up to 260 eV on a coarser mesh, and by a remainder that is fitted to higher cutoffs in small cells, changes it by +0.37 eV. An edge lies between the mesh's points, where the correction is interpolated. The numerical error is about ±0.07 eV, mostly from the basis.", "Spin–orbit coupling changes r²SCAN's gap by under 0.02 eV."], "on_the_method": {"caveats": ["An edge lies between the mesh's points, where the correction is interpolated. The numerical error is about ±0.07 eV, mostly from the basis."], "uncertainty_of_the_calculation": {"band gap": "0.07 eV"}}}, "run_times": {"this_calculation": ["G₀W₀@PBE quasiparticle energies with their ground state, 5 runs (10 atoms): from 22 s (12 k-points, 305 bands, 100 eV screening cutoff) to 13 min (12 k-points, 1,155 bands, 260 eV screening cutoff) on 4 vCPUs (AMD EPYC), summing to 25 min.", "G₀W₀@PBE quasiparticle energies with their ground state (10 atoms, 128 k-points, 305 bands, 100 eV screening cutoff): 3.1 min on 16 vCPUs (AMD EPYC).", "r²SCAN single point with band energies, 2 runs (10 atoms, 98 k-points): 3 s (bands at 1 k-point) and 11 s (bands at 26 k-points) on 4 vCPUs (AMD EPYC).", "r²SCAN+SOC single point with band energies (10 atoms, 98 k-points, with a search for the band edges over many further k-points): 9 s on 4 vCPUs (Intel Xeon 6975P-C).", "Together these used 2.5 vCPU-hours."]}}